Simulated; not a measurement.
{"formula": "MgAl2O4", "space_group": "Fd-3m", "property": "relaxed structure and ground state", "method": {"name": "r²SCAN+D4", "program": "dft", "in_general": "The crystal is relaxed with density functional theory in a plane-wave PAW code, using r²SCAN+D4, with spin. That is r²SCAN, a meta-GGA functional, with the D4 correction for dispersion forces. DFT starts from a learned potential's guess (PET-MAD or PET-OMat) where that lies near the starting structure, and from the starting structure too where the guess goes far. A few collinear magnetic orders are tried wherever a moment survives, and the relaxation keeps the starting symmetry unless such an order lowers it. All this is at 0 K, for perfectly ordered crystals, without zero-point energy, spin–orbit coupling or a Hubbard U. D4 adds an attraction between pairs of atoms, whose strength goes by their elements, their numbers of neighbours and their estimated charges, and a term for triples. For many elements the pairs' strength can change abruptly with the number of neighbours, which put steps of up to 40 meV per atom in the energies of their measured crystals as we scaled the cells. Such steps turned up with Be, Na, Mg, K, Ca, Cr, Mn, Fe, Co, Ni, Rb, Sr, Tc, Ru, Pd, In, Sn, Cs, Ba, Eu, Re, Os, Tl and Pb, though seldom with some of them. Smaller ones, of up to about 7 meV per atom, also turned up with some of the other elements, most often Mo and W."}, "notes": ["The dispersion term of r²SCAN+D4 can change abruptly with an atom's number of neighbours. As we scaled measured crystals' cells, this put steps of up to 29 meV per atom in the energies of some with Mg. We didn't check this crystal or its elements' references for such a step. One could make its cell and energy wrong."], "values": {"volume_Å3_per_atom": 9.36, "density_g_per_cm3": 3.6, "formation_energy_eV_per_atom": -3.308, "band_gap_eV": 6.27, "least_direct_gap_eV": 6.29, "magnetic_order": "none"}, "structure": {"origin_choice": 2, "cell": {"a": 8.064}, "sites": [["Mg", "8a", 0.125, 0.125, 0.125], ["Al", "16d", 0.5, 0.5, 0.5], ["O", "32e", 0.2635, 0.2635, 0.2635]], "relaxed_in": "r²SCAN+D4", "starting_structure": "a measured one from the Crystallography Open Database", "before_relaxation": {"space_group": "Fd-3m", "origin_choice": 2, "cell": {"a": 8.09}, "sites": [["Mg", "8a", 0.125, 0.125, 0.125], ["Al", "16d", 0.5, 0.5, 0.5], ["O", "32e", 0.2633, 0.2633, 0.2633]]}}, "measured": ["Measured at an unlisted temperature: a = 8.090 Å (Finger et al., Physics and Chemistry of Minerals, 1986; COD 9005807). The relaxed volume is 1.0% smaller. In the measured cell, the relaxed fractional coordinates put every atom within 0.01 Å of its measured place."], "notes_on_the_results": {"notes": ["Relaxed MgAl₂O₄: space group Fd-3m, 14 atoms in the primitive cell, 9.36 Å³ per atom, 3.60 g/cm³", "Neighbours: Mg has 4 O at 1.93 Å [MgO₄ tetrahedron]. Al has 6 O at 1.91 Å [AlO₆ octahedron, angles 83 to 97°]. O has 3 Al at 1.91 Å and 1 Mg at 1.93 Å. The shortest Al–Al distance is 2.85 Å, Mg–Al 3.34 Å and Mg–Mg 3.49 Å.", "Formation energy: −3.308 eV per atom, from hcp Mg (space group P6_3/mmc), fcc Al (space group Fm-3m) and O₂ molecules.", "Magnetism: no moments survive from a start with parallel spins.", "Band gap (r²SCAN+D4): 6.27 eV, indirect, from a point near k = (0.22, 0.22, 0) to Γ. At their nearest, the two edges' k-points lie 0.24 Å⁻¹ apart. The least direct gap is 6.29 eV, at Γ. Here k is in the reciprocal axes of the conventional cell."]}, "run_times": {"this_calculation": ["r²SCAN+D4 single point, 2 runs (14 atoms): 3 s (7×7×7 k-mesh) and 7 s (4×4×4 k-mesh, spin-polarised) on 4 vCPUs (Intel Xeon).", "r²SCAN+D4 relaxation (14 atoms, 4×4×4 k-mesh, 4 steps): 11 s on 4 vCPUs (Intel Xeon).", "r²SCAN+D4 single point with band energies, 2 runs (14 atoms, 4×4×4 k-mesh): 3 s (bands at 33 k-points) and 10 s (bands at 11 k-points) on 4 vCPUs (Intel Xeon).", "Together these used 2.3 vCPU-minutes."]}}